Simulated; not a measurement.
{"formula": "Cd5TeS4", "space_group": "I-4m2", "property": "point defect", "of": {"defect": "N on S's site", "site": ["S", "4f", 0, 0.5, 0.6418]}, "method": {"name": "HSE06 supercell at one k-point, with the atoms held where r²SCAN+rVV10 left them after a search in PBEsol, and corrected for its size", "program": "VASP 6.6.1, with our DFT code for the band gap and the permittivities, and pydefect 0.10.1 for the correction"}, "notes": ["Charges from +3 to −1 were calculated, in a supercell of 50 atoms whose images lie 9.5 Å apart. There, at one mean-value k-point, away from Γ, VASP relaxed 17 defect structures with PBEsol, and then, with r²SCAN+rVV10, the best at each charge that the defect held. A relaxation stops, often at its first step in the second functional, once it is predicted to gain under 4 meV more in the first or 8 meV in the second, and that gain is counted. One that runs out of steps may have up to 50 meV left. The size correction (after Kumagai and Oba) uses a static permittivity of 9.4 to 9.6 by axis. Of two sites it is on the one that is lowest at a charge of −1, by 0.04 eV in PBEsol. Its other charges were started only there, and on another site its levels may differ.", "Only the nearest neighbours are listed, so longer bonds may be left out.", "The remaining notes are on the crystal's structure and ground state.", "Without spin–orbit coupling, a narrow gap in r²SCAN+rVV10 of a compound of Sb, Te, Hg or Tl can be too wide as well as too narrow.", "With spin–orbit coupling a gap in r²SCAN+rVV10 is usually too narrow, so it needn't be nearer the real one than the gap without."], "caution": "Some of these results are doubtful; see the notes after them.", "structure": {"cell": {"a": 4.256, "c": 29.538}, "sites": [["Cd", "2a", 0, 0, 0], ["Cd", "4e", 0, 0, 0.1896], ["Cd", "4e", 0, 0, 0.4056], ["Te", "2c", 0, 0.5, 0.25], ["S", "4f", 0, 0.5, 0.0472], ["S", "4f", 0, 0.5, 0.6418]], "relaxed_in": "r²SCAN+rVV10", "starting_structure": "a calculated one from the Materials Project"}, "values": {"host_band_gap_eV": 1.38, "stable_charges": [0, -1], "transition_levels": [{"charges": "0/-1", "above_valence_band_eV": null, "below_conduction_band_eV": null}]}, "ground_state": {"method": "r²SCAN+rVV10", "program": "our DFT code", "energy_above_hull_meV_per_atom": 23, "magnetic_order": "none"}, "notes_on_the_results": {"notes": ["VASP then ran HSE06 on two of the defect's structures and on the perfect cell, with the atoms held. Those are the states that were stable in r²SCAN or might become so, and the hybrid hasn't tested any other charge. The valence-band top is the perfect cell's highest level, moved by r²SCAN's step from its k-point to the true top, and the gap of 1.4 eV is HSE06's by our DFT code. These values leave out spin–orbit coupling, which narrows the ground state's gap by 0.15 eV.", "A carrier is widely spread in the hybrid. In so small a cell its exchange with itself and the size correction then make its level too deep, so that isn't settled. In our tests such acceptors came out 0.15 to 0.35 eV deeper than measured.", "As the Fermi level rises through the gap, the defect's charge goes from 0 to −1. (0/−1) isn't settled, and came out 0.20 eV above the valence-band top and 1.18 eV below the conduction-band bottom. No positive state was found to be stable in the gap.", "Counting from the valence-band top, the study from r²SCAN+rVV10's energies, in the same gap, has (0/−1) shallow, about 0.088 eV from the valence-band top by a hydrogen-like model.", "At a charge of −1, it has 4 Cd at 2.17 Å, where S had 4 Cd at 2.55 Å. At a charge of 0, with one unpaired electron and 76% of the atoms' spin on five Te, it has 4 Cd at 2.16 to 2.19 Å, where S had 4 Cd at 2.55 Å.", "At a charge of 0 a carrier has a wide orbital, which in so small a cell gains up to 0.10 eV too much by exchange with itself, so it may be bound that much less.", "The remaining notes are on the crystal's structure and ground state.", "Learned potentials relaxed some other structures of this formula and put them higher, and DFT didn't calculate them, so one may still be lower."], "on_the_method": {"known_error": "Only two deep acceptors' levels were checked, which were 0.06 and 0.13 eV deeper than measured."}}, "run_times": {"this_property": ["Our DFT code, r²SCAN single point, 2 runs (10 atoms): 16 s (49 k-points) and 19 s (144 k-points) on 4 vCPUs.", "Our DFT code, r²SCAN single point with band energies, 2 runs (10 atoms, 100 k-points): 25 s (bands at 16 k-points) and 37 s (bands at 75 k-points) on 4 vCPUs (AMD EPYC).", "Our DFT code, HSE06 single point with band energies (10 atoms, 81 k-points, bands at 1 k-point): 1.8 min on 16 vCPUs (Intel Xeon).", "Our DFT code, r²SCAN single point with band energies (10 atoms, 81 k-points, bands at 4 k-points): 7 s on 4 vCPUs (AMD EPYC 9R45).", "Our DFT code, r²SCAN DFPT Γ-point phonons, permittivity and Born charges with their ground state (10 atoms, 100 k-points, 675-point k-mesh for the density and further k-points of its own for the field's response): 9 s on one H100 GPU.", "pydefect, finite-size charge corrections, 19 runs: 2 to 3 s each on 4 vCPUs (AMD EPYC), summing to 45 s.", "Its runs, timed or not, include those on the perfect crystal, and the semilocal search for the defect's structures."]}}